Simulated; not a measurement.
{"formula": "CaB2C2", "space_group": "I4/mcm", "property": "point defect", "of": {"defect": "B vacancy"}, "method": {"name": "HSE06 supercell at one k-point, with the atoms held where r²SCAN left them after a search in PBEsol, and corrected for its size", "program": "VASP 6.6.1, with our DFT code for the band gap and the permittivities, our DFT code for the step to the valence-band top, and pydefect 0.10.1 for the correction", "known_error": "This sort of defect wasn't checked systematically, but donors' levels deeper than 0.1 eV were 0.3 eV from measured ones on average, and anion vacancies' 0.5 eV. Any check of this hybrid's levels against measurement, here or in the notes, used r²SCAN's step from the supercell's highest filled level to the valence-band top. None was repeated with the hybrid's own step, which is used here. That step is calculated in our DFT code, and is taken to be the same in VASP."}, "notes": ["Charges from +3 to −3 were calculated, in a supercell of 80 atoms whose images lie 10.6 Å apart. There, at one mean-value k-point, away from Γ, VASP relaxed 32 defect structures with PBEsol, and then, with r²SCAN, the best at each charge that the defect held. A relaxation stops, often at its first step in the second functional, once it is predicted to gain under 4 meV more in the first or 8 meV in the second, and that gain is counted. One that runs out of steps may have up to 50 meV left. The size correction (after Kumagai and Oba) uses a static permittivity of 16 to 20 by axis.", "At a charge of −1 or above, the vacancy's holes can bond the anions around it in many ways. So further starting structures brought those anions together, or moved one towards the empty site. The most promising new structures, if any, were also relaxed in r²SCAN, and count where it finds them clearly lower. A still lower one isn't ruled out.", "Only the nearest neighbours are listed, so longer bonds may be left out.", "A shallow level's depth isn't the hybrid's own, since the model takes its mass and permittivity from the study in r²SCAN."], "caution": "Some of these results are doubtful; see the notes after them.", "structure": {"cell": {"a": 5.346, "c": 7.391}, "sites": [["Ca", "4a", 0, 0, 0.25], ["B", "8h", 0.1385, 0.6385, 0], ["C", "8h", 0.3404, 0.8404, 0]], "relaxed_in": "r²SCAN", "starting_structure": "a calculated one from the Materials Project"}, "values": {"host_band_gap_eV": 1.0, "stable_charges": [3, 1, 0], "further_charges_may_be_stable": true, "transition_levels": [{"charges": "+3/+1", "above_valence_band_eV": 0.41, "below_conduction_band_eV": 0.58}, {"charges": "+1/0", "above_valence_band_eV": 0.97, "below_conduction_band_eV": 0.03, "kind": "shallow donor"}]}, "ground_state": {"method": "r²SCAN", "program": "our DFT code", "energy_above_hull_meV_per_atom": 0, "magnetic_order": "none"}, "notes_on_the_results": {"notes": ["VASP then ran HSE06 on five of the defect's structures and on the perfect cell, with the atoms held. Those are the states that were stable in r²SCAN or might become so, and the hybrid hasn't tested any other charge. The valence-band top is the perfect cell's highest level, moved by HSE06's own step from its k-point to the true top, and the gap of 1.0 eV is HSE06's by our DFT code. The step from the perfect cell's highest filled level to the valence-band top is 0.30 eV, by two HSE06 runs in our DFT code on r²SCAN's structures: the perfect supercell at its one k-point, and the crystal's own cell on a k-mesh. Having only one k-point shifts that level, usually downwards through the exact exchange, and counting the step from it cancels that error.", "As the Fermi level rises through the gap, the defect's charge goes from +3 to +1, then 0. (+3/+1) lies 0.41 eV above the valence-band top and 0.58 eV below the conduction-band bottom. It takes more than one electron at once (negative U), and there the charge +2 lies 0.20 eV higher. (+1/0) is shallow: no deeper state of its electron was found, and a hydrogen-like model with a calculated band mass of 0.64 free-electron masses binds it by roughly 0.025 eV. No negative state was found to be stable in the gap (though the crossing (+1/−1) lies only 0.28 eV inside the conduction band).", "Counting from the valence-band top, the study from r²SCAN's energies, in the same gap, has (+3/+1) at 0.49 eV; (+1/0) shallow, about 0.025 eV from the conduction-band bottom by a hydrogen-like model.", "At a charge of +1, one C atom nearby moves 2.0 Å, into the empty site, and then has 2 C at 1.47 Å. At a charge of +3, one C atom nearby moves 1.7 Å, into the empty site, and then has 2 C at 1.48 Å.", "The study in r²SCAN has these doubts, which the hybrid hasn't tested. With the Fermi level at the valence-band top, C on B's site and a distant vacancy of C together cost 0.9 eV less, so there this vacancy may turn into such a pair.", "The remaining notes are on the crystal's structure and ground state.", "At its size, the gap in r²SCAN is typically 20 to 40% too narrow, by our tests, and can be under half the real one."]}, "run_times": {"this_property": ["Our DFT code, r²SCAN single point (10 atoms, 5×5×5 k-mesh): 6 s on 4 vCPUs (AMD EPYC).", "Our DFT code, HSE06 single point with band energies (10 atoms, 5×5×5 k-mesh, bands at 6 k-points): 40 s on 16 vCPUs (AMD EPYC).", "Our DFT code, r²SCAN single point with band energies (10 atoms, 6×6×6 k-mesh, bands at 4 k-points): 8 s on 4 vCPUs (AMD EPYC).", "Our DFT code, r²SCAN DFPT Γ-point phonons, permittivity and Born charges with their ground state (10 atoms, 192 k-points, 9×9×9 k-mesh for the density and further k-points of its own for the field's response): 22 s on 16 vCPUs (AMD EPYC).", "pydefect, finite-size charge corrections, 41 runs: 2 to 3 s each on 4 vCPUs, summing to 87 s.", "Our DFT code, HSE06 single point of the perfect supercell for the step to the valence-band top (80 atoms, 1 k-point): 7 s on 16 vCPUs (Intel Xeon).", "Our DFT code, HSE06 single point with band edges for the step to the valence-band top (10 atoms, 252 k-points): 11 s on 16 vCPUs (Intel Xeon).", "Its runs, timed or not, include those on the perfect crystal, and the semilocal search for the defect's structures."]}}